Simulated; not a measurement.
{"formula": "CaMg2Sn3", "space_group": "Cmmm", "property": "orbital make-up of the electronic states", "method": {"name": "r²SCAN, with Löwdin's projections of the states", "program": "our DFT code", "known_error": "In our tests on 61 crystals, our DFT code and VASP agreed within 0.05 eV on a centre and 1 point on a share nine times in ten, but another choice of orbitals often changes a share by 10 to 60% of itself, and typically moves a centre by 0.1 eV, or by 0.3 for an early metal's d and 0.7 for a metal's p."}, "notes": ["Our DFT code projects the states on free atoms' orbitals, made orthogonal by Löwdin's method, and our own script averages over energy, so counts and shares are approximate.", "A shell's centre is the mean energy of the middle 80% of its filled states, over all its element's atoms, and its marks are the means around their 10% and 90% points. Its count includes its share of the bonds, so a formally empty shell has one too.", "Energies are from the Fermi level, and states are counted down to −17 eV. A shell may have gaps between its marks, so its centre is a mean and needn't be a level. Weight in a distant band can pull a mark far out, and the centre too.", "Densities of states are of both spins, and are converged to about 5%, except beside narrow peaks and in dips. Those at the Fermi level are averaged over about 0.1 eV, so beside a steep edge they take in its tail.", "The rest of the states lies in shells that aren't named, such as most elements' outer s, or in no orbital, as between the atoms. Most metals' empty p shells aren't projected on, so their neighbours' counts and shares take in part of that weight.", "The empty d shell of Ca is projected on for the shares, and not for the counts.", "The d shell of Ca is wide enough to take in part of the neighbours' states, so its weight at the Fermi level can be too high.", "These states are calculated without spin–orbit coupling, which would split Sn 5p."], "values": {"filled_shells": {"Sn 5s": {"electrons_per_atom": 1.7, "centre_eV": -7.16, "lower_mark_eV": -9.4, "upper_mark_eV": -2.6}, "Sn 5p": {"electrons_per_atom": 3.3, "centre_eV": -2.63, "lower_mark_eV": -6.1, "upper_mark_eV": -0.6}}, "states_at_the_fermi_level_per_eV_per_atom": 0.37, "mean_states_per_eV_per_atom_in_ranges_from_the_fermi_level": {"−1.5 to 0 eV": 0.42, "−0.3 to 0 eV": 0.4, "0 to 0.3 eV": 0.38, "0 to 1.5 eV": 0.41}, "shares_at_the_fermi_level_percent": {"Sn 5p": 58, "Ca 3d": 16, "Sn 5s": 9, "the rest": 17}, "states_at_the_fermi_level_per_eV_per_atom_of_its_element": {"Ca 3d": 0.35, "Sn 5s": 0.065, "Sn 5p": 0.43}}, "structure": {"cell": {"a": 4.764, "b": 14.11, "c": 4.407}, "sites": [["Ca", "2a", 0, 0, 0], ["Mg", "4i", 0, 0.3273, 0], ["Sn", "2c", 0.5, 0, 0.5], ["Sn", "4j", 0, 0.1702, 0.5]], "relaxed_in": "r²SCAN", "starting_structure": "a calculated one from the Alexandria database"}, "ground_state": {"method": "r²SCAN", "program": "our DFT code", "energy_above_hull_meV_per_atom": 104, "magnetic_order": "none"}, "notes_on_the_results": {"notes": ["Within 1.5 eV of the Fermi level the density of states, per eV and atom and averaged over about 0.1 eV, is highest (0.49) at +1.40 eV. Within 1.5 eV of the Fermi level it is lowest (0.36) at +0.45 eV."]}, "run_times": {"this_property": ["Our DFT code, r²SCAN single point with density of states, 2 runs (6 atoms, 8×8×8 k-mesh, 15×15×15 k-mesh for the density of states): 18 to 20 s each on 16 vCPUs (AMD EPYC).", "Of these, the runs added for the analysis of the shells (methods run: r²SCAN) used 5.3 vCPU-minutes.", "Of these, the runs added for the analysis of the Fermi level (methods run: r²SCAN) used 4.8 vCPU-minutes.", "A calculation may also rest on runs that weren't added for it."]}}